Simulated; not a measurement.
{"formula": "MgCdTe2", "space_group": "P-4m2", "property": "band gap under pressure", "method": {"name": "r²SCAN+rVV10, from cells of slightly less and more volume with the shape and atoms relaxed, at 0 K", "program": "dft", "known_error": "In our tests of r²SCAN on nine mostly stiff crystals without moments, the gap's dE/d ln V was on average 1.0 eV from the measured one and its dE/dP 7 meV per GPa, though a soft crystal's error per GPa can be many times that."}, "notes": ["The slopes leave out spin–orbit coupling, which can change them.", "The remaining notes are on the crystal's structure and ground state.", "The gap in r²SCAN+rVV10 is typically 20 to 30% too narrow, by our tests.", "With spin–orbit coupling a gap in r²SCAN+rVV10 is usually too narrow, so it needn't be nearer the real one than the gap without."], "structure": {"cell": {"a": 4.589, "c": 6.454}, "sites": [["Mg", "1a", 0, 0, 0], ["Cd", "1c", 0.5, 0.5, 0.5], ["Te", "2g", 0, 0.5, 0.2445]], "relaxed_in": "r²SCAN+rVV10", "starting_structure": "a calculated one from the Materials Project"}, "values": {"gap_slope_with_pressure_meV_per_GPa": 89.0, "gap_slope_with_log_volume_eV": -3.6, "least_direct_gap_slope_with_log_volume_eV": -3.6, "hydrostatic_bulk_modulus_GPa": 40.5}, "ground_state": {"method": "r²SCAN+rVV10", "program": "dft", "energy_above_hull_meV_per_atom": 3, "band_gap_eV": 2.01, "band_gap_with_spin_orbit_eV": 1.76, "magnetic_order": "none"}, "notes_on_the_results": {"notes": ["With 2% less and more volume (steps of 0.02 in ln V), and the shape and atoms relaxed, the pressure changes by +0.84 and −0.77 GPa, which is a bulk modulus of 40.5 GPa. Each 1% of volume changes a by 0.32% and c by 0.35%.", "The r²SCAN+rVV10 gap changes by +72 meV when squeezed and by −72 meV when stretched, so dE/d ln V is −3.60 eV and dE/dP is 89.0 meV per GPa.", "The gap stays direct, so the least direct gap has nearly the same slope."]}, "run_times": {"this_property": ["r²SCAN+rVV10 relaxation in a fixed cell, 5 runs (4 atoms, 256 k-points): from 6 s (1 step) to 11 s (3 steps) on 4 vCPUs (AMD EPYC), summing to 42 s.", "r²SCAN+rVV10 single point with band energies, 3 runs (4 atoms, 64 k-points, bands at 42 k-points): 6 s each on 4 vCPUs (AMD EPYC), summing to 18 s.", "Together these used 4.0 vCPU-minutes."]}}